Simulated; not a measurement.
{"formula": "Y3HfIr4", "space_group": "P4/mmm", "property": "optical response and colour of a metal", "method": {"name": "r²SCAN", "program": "dft", "known_error": "In our tests on 21 metals, its reflectance near 633 nm missed the measured one by 4 percentage points in the median, but by 19 to 28 in copper, TiN and AuAl₂, and in an earlier test by 38 in VN."}, "notes": ["The spectrum is that of independent particles, without local fields or spin–orbit coupling. The free electrons' damping isn't calculated, but taken as 0.1 eV. The transitions between bands are smeared by 0.1 eV, and their lifetimes, which would smooth peaks and dips, are left out.", "A reflectance is a flat surface's at normal incidence, and the colour is that of its mirror reflection in daylight. They and ε are means over polarisations. The film is free-standing and has that mean ε, and the sunlight is AM1.5G. The sphere is far smaller than the wavelength, and a value for a range is a mean over photon energy. The dip is the lowest clear local minimum from 390 to 750 nm, and its place is only rough.", "The lowest plasmon is taken as the first energy at which ε₁ rises through zero with an ε₂ under 2, or under 5 if that zero is sharp. The strongest peak of energy loss can lie far higher. Over 8 eV ε₁ often grazes zero, so the plasmon can be many eV wide, and another zero could have counted. Its energy hasn't been tested against measurement."], "values": {"unscreened_plasma_energy_of_free_electrons_eV": 4.18, "least_unscreened_plasma_energy_over_polarisations_eV": 3.26, "polarisation_of_plasmon_and_onset": "along c", "lowest_plasmon_eV": 13.2, "interband_onset_eV": null, "reflectance_percent": {"450 nm": 36, "550 nm": 47, "633 nm": 59, "650 nm": 60}, "permittivity_at_633_nm": {"ε1": -6.4, "ε2": 13}, "dip_in_reflectance": {"wavelength_nm": 420, "reflectance_percent": 34}, "interband_ε2": {"0.5 eV": 107, "0.75 eV": 58, "1 eV": 41, "1.25 eV": 28, "1.5 eV": 20, "2 eV": 12, "3 eV": 8.8, "5 eV": 12}, "plasmonic_quality_−ε1/ε2_at_633_nm": 0.5, "colour_CIELAB": {"L*": 75, "a*": 7, "b*": 15, "C*": 16}, "sunlight_absorbed_by_an_opaque_piece_percent": 39, "daylight_through_a_10_nm_film_percent": 41, "width_of_hyperbolic_range_eV": 0.0, "absorption_of_a_small_sphere_in_water_um2_per_um3": {"400 to 700 nm": 21, "700 to 1350 nm": 5.1}, "mean_interband_ε2_from_800_to_2500_nm": 45}, "structure": {"cell": {"a": 3.297, "c": 14.21}, "sites": [["Y", "1a", 0, 0, 0], ["Y", "2g", 0, 0, 0.2531], ["Hf", "1b", 0, 0, 0.5], ["Ir", "2h", 0.5, 0.5, 0.1286], ["Ir", "2h", 0.5, 0.5, 0.3918]], "relaxed_in": "r²SCAN", "starting_structure": "a calculated one from the Alexandria database"}, "ground_state": {"method": "r²SCAN", "program": "dft", "energy_above_hull_meV_per_atom": 3, "magnetic_order": "none"}, "notes_on_the_results": {"notes": ["The free electrons' plasma energy is 4.18 eV (3.3 across c and 5.6 along c). The plasmon is given for light polarised along c, where the crystal conducts best. That polarisation's ε₁ first rises through zero at 2.46 eV, but with an ε₂ of 6.2 that is too damped to count as a plasmon. The lowest zero that is sharp, or has little loss, is the plasmon at 13.20 eV.", "Up to 8 eV, the mean ε₂ of the transitions between bands has a local peak of 15 at 4.6 eV. For light polarised along c, the ε₂ of the transitions between bands is already over 1 at 0.3 eV, the lowest energy that is looked at, so no onset is given. A clear window, in which it stays under 1 just above the plasmon, is looked for only where the plasmon lies under 5 eV.", "At 633 nm, depending on the polarisation, it reflects 58% across c and 61% along c, a contrast of 3 points.", "Between 0.5 and 5 eV, a small sphere of it in water absorbs with its most prominent peak at 2.30 eV, where its cross-section for each volume is 27 μm² per μm³ and ε is −3.0 + 7.1i for the polarisation that absorbs most. By 5 eV that cross-section has risen further, to 42. The sphere's plasmon needs ε₁ near −3.5 and a small ε₂.", "From 4.68 eV to 4.83 eV, ε₁ is negative for one polarisation and positive for another, and that is the widest of several such stretches. But to count as hyperbolic it has to be larger in size than ε₂ in both, and no such range is 0.05 eV wide. Within that stretch it comes nearest at 4.75 eV, where ε is −1.1 + 15i across c and 0.99 + 15i along c."]}, "run_times": {"this_property": ["r²SCAN single point with independent-particle optics (8 atoms, 507 k-points, 150 bands, k·p interpolation between the k-points): 95 s on 4 vCPUs (AMD EPYC)."]}}